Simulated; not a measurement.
{"formula": "GaAlO3", "space_group": "Pna2_1", "property": "phonon spectrum", "method": {"name": "harmonic phonons by finite displacements in r²SCAN", "program": "The DFT code for the forces and phonopy 4.13 for the interpolation, with our own scripts for the force constants and sums", "known_error": "In our tests of r²SCAN on insulators without moments, the highest optical frequency at Γ, without any longitudinal shift, was typically 1.3% from the measured one (91 crystals) and the entropy at 298 K 1.2% (62), with nine in ten within about 6 and 4%, but one soft polar mode was 30% too low."}, "notes": ["The force constants are from frozen waves at 8 distinct wavevectors, on a superlattice that is at least 9 Å across.", "The LO–TO splitting is from Born charges and ε∞ found by perturbation theory with r²SCAN.", "The optical frequencies at Γ are without the shift of the longitudinal modes.", "On a superlattice under 10 Å across the displacements may be off by 5% or more, since it has few of the long waves on which they rest.", "The sums over the modes are given whether or not the crystal survives to each temperature, and leave out anharmonicity and thermal expansion.", "An instability between the calculated wavevectors could be missed, as could a weak one to a uniform strain.", "The Debye temperature is that of a Debye spectrum with the same mean frequency, and can lie far from the usual one, which rests on the sound waves.", "The dispersion's lines are in the reciprocal axes of the conventional cell, and run from Γ up to the wave that doubles the primitive cell. A point with * is interpolated, which is least sure for the lowest branches, and can make a real mode imaginary. At ζ = 0 the longitudinal modes have their shift for that direction. On a superlattice under 10 Å across, a low mode with * can be off by half or more, as one was in our test of HfVGe. Only the lowest and the highest modes are listed, and … stands for the rest.", "Wavevectors q are in the reciprocal axes of the conventional cell.", "The remaining notes are on the crystal's structure and ground state.", "The gap in r²SCAN is typically 20 to 30% too narrow, by our tests."], "structure": {"cell": {"a": 4.94, "b": 8.513, "c": 9.063}, "sites": [["Ga", "4a", 0.1811, 0.1495, 0], ["Ga", "4a", 0.1848, 0.8421, 0.1862], ["Al", "4a", 0.1787, 0.4659, 0.2016], ["Al", "4a", 0.1888, 0.1576, 0.4093], ["O", "4a", 0.0175, 0.6793, 0.0592], ["O", "4a", 0.0301, 0.3359, 0.0597], ["O", "4a", 0.0372, 0.0126, 0.5605], ["O", "4a", 0.1491, 0.8308, 0.8223], ["O", "4a", 0.1511, 0.5073, 0.7909], ["O", "4a", 0.1685, 0.155, 0.7954]], "relaxed_in": "r²SCAN", "starting_structure": "a calculated one from the Materials Project"}, "values": {"has_imaginary_modes": false, "highest_frequency_cm-1": 852, "optical_frequencies_at_gamma_cm-1": [100, 105, 109, 129, 139, 141, 147, 158, 160, 163, 166, 184, 185, 190, 194, 195, 207, 208, 213, 222, 230, 245, 247, 247, 264, 265, 268, 270, 274, 281, 284, 292, 293, 296, 301, 311, 317, 331, 337, 338, 346, 349, 356, 356, 360, 363, 373, 377, 379, 384, 392, 412, 416, 418, 420, 422, 428, 433, 433, 438, 438, 443, 455, 458, 464, 466, 473, 483, 487, 488, 498, 499, 512, 524, 527, 530, 531, 539, 550, 555, 557, 569, 579, 580, 581, 585, 606, 609, 614, 633, 634, 641, 647, 654, 658, 668, 678, 681, 684, 692, 700, 705, 713, 715, 719, 728, 733, 735, 748, 758, 760, 763, 771, 776, 776, 781, 839], "highest_longitudinal_frequency_at_gamma_cm-1": 852, "frequencies_at_zone_boundary_cm-1": {"q = (0, 0, 1/2)": [69, 69, 74, 74, 114, 114, 144, 144, 148, 148, 152, 152, 165, 165, 173, 173, 188, 188, 207, 207, 208, 208, 232, 232, 234, 234, 250, 250, 274, 274, 276, 276, 290, 290, 293, 293, 300, 300, 302, 302, 339, 339, 344, 344, 347, 347, 358, 358, 383, 383, 387, 387, 391, 391, 420, 420, 420, 420, 425, 425, 431, 431, 442, 442, 450, 450, 451, 451, 461, 461, 495, 495, 496, 496, 512, 512, 531, 531, 534, 534, 552, 552, 555, 555, 584, 584, 586, 586, 603, 603, 611, 611, 642, 642, 648, 648, 661, 661, 680, 680, 684, 684, 698, 698, 711, 711, 724, 724, 731, 731, 741, 741, 762, 762, 775, 775, 775, 775, 838, 838], "q = (0, 1/2, 0)": [75, 75, 94, 94, 125, 125, 139, 139, 150, 150, 162, 162, 166, 166, 174, 174, 186, 186, 189, 189, 216, 216, 222, 222, 244, 244, 261, 261, 264, 264, 270, 270, 278, 278, 293, 293, 302, 302, 319, 319, 332, 332, 337, 337, 353, 353, 362, 362, 374, 374, 389, 389, 396, 396, 414, 414, 420, 420, 428, 428, 432, 432, 442, 442, 445, 445, 466, 466, 471, 471, 486, 486, 503, 503, 511, 511, 521, 521, 534, 534, 549, 549, 562, 562, 576, 576, 592, 592, 609, 609, 611, 611, 635, 635, 642, 642, 662, 662, 677, 677, 681, 681, 703, 703, 714, 714, 720, 720, 729, 729, 743, 743, 757, 757, 766, 766, 788, 788, 841, 841], "q = (0, 1/2, 1/2)": [91, 91, 103, 103, 109, 109, 121, 121, 145, 145, 160, 160, 181, 181, 182, 182, 189, 189, 206, 206, 212, 212, 231, 231, 237, 237, 242, 242, 256, 256, 262, 262, 288, 288, 295, 295, 303, 303, 310, 310, 331, 331, 341, 341, 355, 355, 362, 362, 370, 370, 392, 392, 398, 398, 412, 412, 420, 420, 432, 432, 433, 433, 447, 447, 453, 453, 458, 458, 469, 469, 482, 482, 496, 496, 506, 506, 525, 525, 536, 536, 546, 546, 564, 564, 577, 577, 587, 587, 611, 611, 622, 622, 639, 639, 649, 649, 658, 658, 672, 672, 680, 680, 704, 704, 712, 712, 715, 715, 732, 732, 749, 749, 757, 757, 765, 765, 783, 783, 841, 841], "q = (1/2, 1/2, 1/2)": [97, 97, 126, 126, 137, 137, 143, 143, 162, 162, 175, 175, 178, 178, 186, 186, 191, 191, 202, 202, 224, 224, 224, 224, 233, 233, 243, 243, 259, 259, 263, 263, 277, 277, 284, 284, 304, 304, 306, 306, 323, 323, 325, 325, 353, 353, 353, 353, 374, 374, 385, 385, 396, 396, 413, 413, 413, 413, 418, 418, 429, 429, 438, 438, 464, 464, 467, 467, 479, 479, 481, 481, 488, 488, 498, 498, 523, 523, 523, 523, 539, 539, 550, 550, 573, 573, 594, 594, 614, 614, 617, 617, 644, 644, 648, 648, 668, 668, 676, 676, 689, 689, 698, 698, 714, 714, 719, 719, 743, 743, 752, 752, 771, 771, 779, 779, 792, 792, 795, 795], "q = (1/2, 1/2, 0)": [105, 105, 121, 121, 139, 139, 142, 142, 151, 151, 174, 174, 181, 181, 188, 188, 197, 197, 200, 200, 219, 219, 220, 220, 236, 236, 251, 251, 259, 259, 259, 259, 279, 279, 288, 288, 307, 307, 311, 311, 315, 315, 337, 337, 352, 352, 354, 354, 359, 359, 375, 375, 400, 400, 414, 414, 414, 414, 425, 425, 435, 435, 445, 445, 453, 453, 464, 464, 476, 476, 480, 480, 492, 492, 507, 507, 511, 511, 522, 522, 538, 538, 547, 547, 585, 585, 590, 590, 610, 610, 614, 614, 638, 638, 660, 660, 672, 672, 674, 674, 691, 691, 691, 691, 712, 712, 726, 726, 739, 739, 757, 757, 766, 766, 775, 775, 796, 796, 798, 798], "q = (1/2, 0, 0)": [110, 110, 123, 123, 135, 135, 137, 137, 158, 158, 174, 174, 179, 179, 185, 185, 191, 191, 202, 202, 214, 214, 215, 215, 230, 230, 240, 240, 250, 250, 259, 259, 283, 283, 289, 289, 306, 306, 311, 311, 317, 317, 333, 333, 347, 347, 362, 362, 375, 375, 385, 385, 405, 405, 409, 409, 414, 414, 424, 424, 430, 430, 440, 440, 462, 462, 467, 467, 474, 474, 476, 476, 488, 488, 497, 497, 516, 516, 527, 527, 536, 536, 556, 556, 568, 568, 598, 598, 607, 607, 620, 620, 635, 635, 655, 655, 673, 673, 681, 681, 689, 689, 692, 692, 710, 710, 729, 729, 738, 738, 758, 758, 765, 765, 770, 770, 787, 787, 810, 810], "q = (1/2, 0, 1/2)": [116, 116, 116, 116, 142, 142, 142, 142, 152, 152, 152, 152, 182, 182, 182, 182, 196, 196, 196, 196, 216, 216, 216, 216, 246, 246, 246, 246, 255, 255, 255, 255, 278, 278, 278, 278, 311, 311, 311, 311, 329, 329, 329, 329, 353, 353, 353, 353, 379, 379, 379, 379, 403, 403, 403, 403, 418, 418, 418, 418, 441, 441, 441, 441, 458, 458, 458, 458, 476, 476, 476, 476, 499, 499, 499, 499, 523, 523, 523, 523, 536, 536, 536, 536, 587, 587, 587, 587, 615, 615, 615, 615, 645, 645, 645, 645, 676, 676, 676, 676, 692, 692, 692, 692, 718, 718, 718, 718, 745, 745, 745, 745, 771, 771, 771, 771, 798, 798, 798, 798]}, "dispersion_cm-1": {"(ζ, 0, 0)": {"ζ = 0": [0, 0, 0, 100, 109, 129, 129, 139, 141, 148, 158, 160, 163, 167, 184, 185, 190, "…", 775, 776, 781, 823, 852], "ζ = 1/4*": [67, 78, 117, 118, 131, 133, 134, 139, 147, 152, 154, 163, 168, 177, 179, "…", 780, 781, 786, 809, 838], "ζ = 1/2": [110, 110, 123, 123, 135, 135, 137, 137, 158, 158, 174, 174, 179, 179, 185, 185, 191, 191, 202, 202, 214, 214, 215, 215, 230, 230, 240, 240, 250, 250, "…", 758, 758, 765, 765, 770, 770, 787, 787, 810, 810]}, "(0, ζ, 0)": {"ζ = 0": [0, 0, 0, 100, 105, 109, 134, 139, 141, 147, 158, 161, 163, 166, 184, 190, 190, "…", 776, 776, 781, 839, 848], "ζ = 1/4*": [41, 47, 76, 100, 107, 127, 130, 140, 146, 148, 155, 157, 160, 177, 179, "…", 768, 779, 790, 838, 846], "ζ = 1/2": [75, 75, 94, 94, 125, 125, 139, 139, 150, 150, 162, 162, 166, 166, 174, 174, 186, 186, 189, 189, 216, 216, 222, 222, 244, 244, 261, 261, 264, 264, "…", 743, 743, 757, 757, 766, 766, 788, 788, 841, 841]}, "(0, 0, ζ)": {"ζ = 0": [0, 0, 0, 103, 105, 109, 129, 139, 144, 147, 160, 160, 163, 166, 184, 185, 192, 194, "…", 776, 776, 781, 837, 839], "ζ = 1/4*": [36, 39, 72, 93, 99, 111, 136, 141, 143, 145, 157, 160, 161, 167, 178, "…", 775, 775, 779, 837, 838], "ζ = 1/2": [69, 69, 74, 74, 114, 114, 144, 144, 148, 148, 152, 152, 165, 165, 173, 173, 188, 188, 207, 207, 208, 208, 232, 232, 234, 234, 250, 250, 274, 274, "…", 741, 741, 762, 762, 775, 775, 775, 775, 838, 838]}}, "density_of_states": {"bin_width_cm-1": 50, "percent_of_modes": [0, 2, 6, 8, 8, 7, 7, 7, 10, 8, 7, 4, 5, 8, 6, 6, 2]}, "mean_frequency_cm-1": 438, "mean_frequency_by_element_cm-1": {"Ga": 254, "Al": 408, "O": 510}, "debye_temperature_of_the_mean_frequency_K": 841, "widest_gap_cm-1": 0, "zero_point_energy_meV_per_atom": 81.5, "vibrational_free_energy_meV_per_atom": {"50 K": 81, "100 K": 81, "200 K": 75, "298 K": 64, "600 K": -5, "1000 K": -149}, "vibrational_entropy_J_per_K_mol_atoms": {"50 K": 0.5, "100 K": 2.5, "200 K": 8.4, "298 K": 14.3, "600 K": 28.4, "1000 K": 40.3}, "isochoric_heat_capacity_J_per_K_mol_atoms": {"50 K": 1.3, "100 K": 5.1, "200 K": 12.5, "298 K": 17.2, "600 K": 22.4, "1000 K": 24.0}, "isochoric_specific_heat_at_298_K_J_per_g_K": 0.593, "mean_on_site_force_constant_N_per_m": {"Ga": 356, "Al": 310, "O": 279}, "rms_displacement_along_one_axis_at_298_K_Å": {"Ga": 0.06, "Al": 0.064, "O": 0.07}, "rms_displacement_along_one_axis_at_0_K_Å": {"Ga": 0.035, "Al": 0.044, "O": 0.051}, "rms_displacement_by_axis_at_298_K_Å": {"Ga": {"a": 0.058, "b": 0.059, "c": 0.063}, "Al": {"a": 0.06, "b": 0.069, "c": 0.064}, "O": {"a": 0.066, "b": 0.071, "c": 0.072}}}, "ground_state": {"method": "r²SCAN", "program": "dft", "energy_above_hull_meV_per_atom": 30, "magnetic_order": "none"}, "notes_on_the_results": {"notes": ["The zone's boundary is listed only where a wave doubles the cell. The softest mode there has 53% of its kinetic energy on Ga, 32% on O and 15% on Al, and moves the atoms mostly along a.", "The spectrum has no gap wider than 6 cm⁻¹."]}, "run_times": {"this_property": ["r²SCAN single point (40 atoms, 32 k-points): 46 s on 4 vCPUs (AMD EPYC).", "r²SCAN single point, 270 runs: from 13 s (40 atoms, 32 k-points) to 89 s (80 atoms, 16 k-points) on 16 vCPUs (AMD EPYC), summing to 2.4 h.", "r²SCAN DFPT permittivity and Born charges with their ground state (40 atoms, 24 k-points, further k-points of its own for the field's response): 35 s on 16 vCPUs (AMD EPYC).", "phonopy, phonon spectrum and thermal properties from given force constants (40 atoms): 9 s on 4 vCPUs (AMD EPYC).", "phonopy, phonon density of states from given force constants (40 atoms): 4 s on 4 vCPUs (AMD EPYC).", "phonopy, phonon dispersion from given force constants (40 atoms): 2 s on 4 vCPUs (AMD EPYC).", "Together these used 39 vCPU-hours."]}}